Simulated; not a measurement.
{"formula": "Dy2O2(SO4)", "space_group": "C2/c", "property": "relaxed structure and formation energy", "method": {"name": "r²SCAN", "program": "our DFT code", "known_error": "On compounds of trivalent lanthanides with 4f in the core in our tests, it missed measured volumes by 1.5% and five formation enthalpies by 0.1 eV per atom on average. Its competing phases and elements may have used one too. Put on one zero, their energies agreed within 0.13 meV per atom in nine of ten, but about one magnetic run in fifty ended in another state."}, "notes": ["A learned potential took the relaxation's first steps, and DFT finished it. No distortion of lower symmetry was looked for, except any that an order of spins or orbitals brings, so the crystal may be unstable against one.", "The hull is built from a list of measured and predicted phases of these elements, in the same method. Most of those were relaxed by a learned potential and then loosely by DFT, which in a few left the potential's cell as it was.", "A label such as O1 counts that element's sites, in the structure's order.", "Dy is calculated as trivalent, with its 4f electrons held in the core, so their moment and levels are left out. Its PAW file is pslibrary's, regenerated with an added f projector that was set by agreement with VASP.", "Holding 4f in the core leaves false steps in formation energy from one lanthanide to the next. In our tests against measurement, and relative to La₂O₃, the sesquioxides in plain r²SCAN are bound too weakly by 0.4 eV for each Pr, 0.25 for Nd and 0.1 for Sm, and too strongly by up to 0.1 for Tb to Er and 0.2 for Tm. Gd's and Lu's, with 4f in the valence, are 0.15 and 0.2 too weak on that scale. The steps are smaller in alloys. The energy above the hull mostly cancels these steps. A frozen 4f shell overstates the lanthanides' contraction. In our r²SCAN tests against measured cells, insulators' volumes were typically 2% too large with Pr or Nd and 1 to 2% too small with Dy to Tm, against 0.5% too large with Y, La or Lu.", "The gap in r²SCAN is usually too narrow, but the 4f levels that are left out, above all Pr's and Tb's, can really lie inside a wide gap, and make the real one narrower still."], "structure": {"cell": {"a": 13.353, "b": 4.142, "c": 7.99, "beta": 107.94}, "sites": [["Dy", "8f", 0.1713, 0.0094, 0.0846], ["S", "4e", 0, 0.4449, 0.25], ["O", "8f", 0.0004, 0.2321, 0.4002], ["O", "8f", 0.0951, 0.3545, 0.7982], ["O", "8f", 0.2452, 0.481, 0.6229]], "relaxed_in": "r²SCAN", "before_relaxation": {"source": "a calculated one from the Open Quantum Materials Database", "space_group": "C2/c", "cell": {"a": 13.317, "b": 4.135, "c": 7.987, "beta": 107.89}, "sites": [["Dy", "8f", 0.1711, 0.0102, 0.0847], ["S", "4e", 0, 0.4461, 0.25], ["O", "8f", 0.0007, 0.232, 0.4011], ["O", "8f", 0.0957, 0.3528, 0.798], ["O", "8f", 0.2451, 0.48, 0.6227]]}}, "values": {"formation_energy_eV_per_atom": -2.981, "energy_above_hull_meV_per_atom": 0, "band_gap_eV": 6.02, "gap_is_direct": false, "least_direct_gap_eV": 6.12, "density_g_per_cm3": 7.16, "volume_Å3_per_atom": 11.68, "magnetic_order_without_4f_moments": "none", "dimensions_of_bonding": 3, "is_polar": false, "nearest_neighbours_Å": {"S–O": 1.47, "Dy–O": 2.24}, "neighbours": {"Dy": "8 O at 2.24 to 2.70 Å [1 more O at 3.02 Å]", "S": "4 O (2 at 1.47 and 2 at 1.49 Å)", "O1": "1 S at 1.49 Å and 2 Dy at 2.51 Å", "O2": "1 S at 1.47 Å and 2 Dy at 2.62 and 2.70 Å", "O3": "4 Dy at 2.24 to 2.31 Å"}, "shortest_distances_of_other_pairs_Å": {"Dy–Dy": 3.46}, "lowest_mixture_of_other_formulas": [{"formula": "Dy2(SO4)3", "space_group": "Pbcn", "share_of_atoms": 0.63, "formation_energy_eV_per_atom": -2.331, "structure_is_from": "the Materials Project"}, {"formula": "Dy2O3", "space_group": "Ia-3", "share_of_atoms": 0.37, "formation_energy_eV_per_atom": -3.911, "structure_is_from": "the Materials Project"}], "energy_above_that_mixture_meV_per_atom": -65}, "notes_on_the_results": {"notes": ["Through its 8 O, Dy shares edges with 7 Dy, and corners with 2 Dy and 4 S. Through its 4 O, S shares corners with 8 Dy.", "The formation energy is relative to hcp Dy (taken without spin, though weak 5d moments would lower that metal by about 20 meV per atom in r²SCAN with 4f frozen), orthorhombic S₈ and O₂ molecules.", "Learned potentials relaxed some other structures of this formula and put them higher, and DFT didn't calculate them. The nearest is in space group I-42m, and is estimated to lie about 60 meV per atom higher.", "The relaxed crystal is itself among the listed phases, one built by analogy with a form of La₂SO₆.", "No moments survive from a start with parallel spins.", "The band gap is indirect, from a point near k = (0.91, 0.27, −0.4) to Γ. The least direct gap lies at Γ. Here k is in the reciprocal axes of the conventional cell."]}, "run_times": {"relaxation_and_ground_state": ["The learned potential PET-OMat, first guess at the structure, which DFT may not use (18 atoms): 9 s on 4 vCPUs (AMD EPYC).", "Our DFT code, r²SCAN single point, 2 runs (18 atoms): 18 s (200 k-points) and 22 s (60 k-points, spin-polarised) on 4 vCPUs (Intel Xeon).", "Our DFT code, r²SCAN relaxation (18 atoms, 60 k-points, 6 steps): 22 s on 4 vCPUs (Intel Xeon Platinum 8259CL).", "Our DFT code, r²SCAN single point with band energies, 3 runs (18 atoms, 60 k-points): from 8 s (bands at 30 k-points) to 33 s (bands at 88 k-points) on 4 vCPUs, summing to 50 s.", "Together these used 8.1 vCPU-minutes."]}}